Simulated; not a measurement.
{"formula": "CrMnIrGa", "space_group": "F-43m", "property": "plasma frequency and Fermi velocity", "method": {"name": "r²SCAN", "program": "The DFT code and BoltzTraP2 26.3.1", "known_error": "In our tests on 28 metals, its plasma frequencies missed the measured ones by 13% in the median and were mostly too high, most of all in the magnets Fe and FeSn, at 1.7 and 2.6 times the measured."}, "notes": ["BoltzTraP2 interpolated the bands from 120 irreducible k-points. The sums over the Fermi surface are at 300 K, without spin–orbit coupling. The plasma frequency is Drude's, unscreened. All electrons are taken to have one mean free path λ, which isn't calculated. Correlations that make electrons heavier are left out.", "These are the figures of the magnetic order that is given, and can change much with that order.", "The remaining notes are on the crystal's structure and ground state.", "r²SCAN can give a metal moments that are too large, or that the real one lacks, and can choose the wrong order."], "structure": {"cell": {"a": 6.043}, "sites": [["Cr", "4a", 0, 0, 0], ["Mn", "4c", 0.25, 0.25, 0.25], ["Ir", "4b", 0.5, 0.5, 0.5], ["Ga", "4d", 0.75, 0.75, 0.75]], "relaxed_in": "r²SCAN", "starting_structure": "a calculated one from the Open Quantum Materials Database"}, "values": {"plasma_frequency_eV": 4.13, "rms_fermi_velocity_1e5_m_per_s": 4.72, "resistivity_times_mean_free_path_1e-16_ohm_m2": 14.9, "spin_polarisation_of_current_percent": 77}, "ground_state": {"method": "r²SCAN", "program": "dft", "energy_above_hull_meV_per_atom": 0, "magnetic_order": "ferrimagnetic"}, "notes_on_the_results": {"notes": ["The mean plasma frequency is 3.88 eV for the majority spin and 1.40 eV for the minority spin, which add in squares. In these sums the two spins have 0.38 and 0.02 states per eV and atom, with root-mean-square velocities of 4.58 and 6.48 × 10⁵ m/s. With one relaxation time, the current's spin polarisation is 77%, in favour of the majority spin."]}, "run_times": {"this_property": ["r²SCAN single point with band energies, 3 runs (4 atoms, 16×16×16 k-mesh, spin-polarised): from 20 s (bands at 56 k-points) to 54 s (bands at 320 k-points) on 4 vCPUs (AMD EPYC), summing to 99 s.", "BoltzTraP2, band interpolation and Boltzmann transport, 2 runs (4 atoms, 8 bands): 13 s (56 irreducible k-points) and 13 s (120 irreducible k-points) on 4 vCPUs (AMD EPYC).", "Together these used 8.3 vCPU-minutes."]}}